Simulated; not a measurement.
{"material": "amorphous Sb₁₇Ga₁₅S₆₈", "family": "chalcogenide glasses", "design": {"Ge": 0, "As": 0, "Sb": 17, "Si": 0, "Ga": 15, "chalcogens": {"S": 100}}, "nominal_atomic_percent": {"Sb": 17, "Ga": 15, "S": 68.0}, "method": "One small cell of this glass, which a learned potential quenched from the melt. r²SCAN-D3 in the DFT code relaxed the atoms without spin, in a cell whose volume the potential had set, and HSE06 was run on the result. A gap lies between a cell's highest filled and lowest empty levels at Γ. The gap without tail states leaves about four orbitals per hundred atoms out of each band. The formation energy is from the elements' crystals, with no correction. The quench is many orders of magnitude faster than any real melt's, and the glass has no hydrogen or pores, so a deposited film may be denser or lighter. This composition may crystallise or unmix when it is really melted. In tests r²SCAN-D3 lowered the potential's resting cells by 20 to 75 meV/atom, so the potential's structures are approximate. No glass with Sb and without Ge was compared with measurements. In such selenides this potential has given Sb four Se at 2.72 Å, where measured Ge–Ga–Sb–Se glasses have three at 2.58 Å, so this network may be its artefact.", "check_against_measurements": "None of these values has been checked against measurements.", "atoms_in_the_cell": {"Ga": 12, "S": 55, "Sb": 14}, "shows_crystalline_order": false, "formation_energy_ev_per_atom": -0.333, "relaxation": {"converged": true, "steps": 33, "energy_change_ev": -4.351, "largest_force_left_ev_per_angstrom": 0.036}, "structure_from_the_learned_potential": {"cubic_cell_side_angstrom": 12.731, "positions_angstrom": {"Ga": [[10.194, 7.064, 6.086], [2.301, 9.665, 1.52], [2.2, 7.714, 11.325], [8.668, 10.246, 5.767], [8.022, 5.745, 1.33], [7.945, 6.694, 11.12], [4.625, 12.533, 2.775], [4.521, 6.185, 5.619], [7.308, 0.765, 5.027], [10.131, 3.405, 6.474], [4.237, 9.625, 4.416], [8.42, 11.477, 2.246]], "S": [[10.844, 6.644, 8.193], [0.849, 8.868, 7.519], [10.339, 11.813, 10.976], [8.838, 3.465, 8.386], [2.686, 4.976, 6.421], [6.318, 6.739, 0.1], [9.513, 5.1, 5.148], [5.994, 3.38, 6.876], [6.499, 5.241, 6.234], [12.334, 3.364, 6.939], [5.543, 9.768, 10.282], [10.269, 12.728, 1.486], [7.237, 11.826, 6.55], [1.263, 0.049, 6.967], [6.771, 6.262, 9.255], [1.948, 9.901, 10.803], [3.368, 6.803, 9.567], [4.155, 11.864, 4.828], [2.467, 4.564, 0.37], [0.904, 0.396, 2.735], [3.381, 12.471, 9.452], [8.143, 8.065, 5.83], [6.114, 9.121, 3.172], [0.74, 3.736, 3.462], [9.478, 1.688, 4.911], [12.211, 6.106, 1.808], [3.091, 0.602, 7.675], [5.551, 2.939, 12.275], [6.911, 0.392, 2.741], [0.794, 2.476, 10.244], [11.715, 9.718, 1.906], [9.52, 1.72, 0.816], [11.703, 7.911, 4.66], [9.036, 7.353, 2.552], [9.378, 5.306, 12.183], [3.986, 2.104, 2.414], [6.066, 2.017, 10.599], [12.153, 11.86, 10.119], [9.712, 10.701, 3.875], [4.582, 8.347, 6.321], [3.067, 7.672, 0.693], [7.975, 10.298, 0.408], [10.533, 10.49, 7.303], [3.764, 11.42, 0.986], [0.343, 10.289, 0.52], [3.936, 5.754, 3.47], [0.094, 6.718, 11.145], [7.061, 0.285, 11.115], [2.092, 9.163, 3.724], [9.831, 2.313, 9.759], [5.604, 2.286, 5.217], [2.303, 3.515, 9.351], [8.759, 8.716, 10.421], [7.477, 3.897, 2.496], [0.559, 1.348, 1.0]], "Sb": [[9.764, 3.291, 2.91], [12.451, 9.994, 5.642], [2.213, 1.95, 4.222], [1.41, 5.737, 8.531], [10.659, 7.705, 0.777], [11.551, 8.845, 9.027], [3.48, 9.926, 8.932], [5.754, 9.273, 0.774], [12.201, 1.301, 8.357], [0.083, 4.661, 12.605], [2.942, 2.158, 0.061], [8.743, 0.032, 9.308], [7.012, 8.595, 8.623], [1.625, 5.924, 4.202]]}}, "structure_relaxed_by_dft": {"cubic_cell_side_angstrom": 12.731, "positions_angstrom": {"Ga": [[10.273, 7.241, 6.224], [2.209, 9.76, 1.458], [2.355, 7.686, 11.19], [8.932, 10.455, 5.942], [7.961, 5.93, 1.061], [8.175, 6.828, 10.874], [4.489, 12.519, 2.908], [4.44, 6.232, 5.409], [7.361, 1.002, 5.038], [10.041, 3.056, 6.392], [4.048, 9.576, 4.457], [7.499, 10.649, 2.738]], "S": [[11.016, 6.809, 8.246], [1.096, 8.911, 7.249], [10.256, 11.942, 11.658], [8.504, 2.79, 8.058], [2.841, 4.832, 6.422], [6.369, 6.889, 12.486], [9.639, 5.113, 5.506], [6.03, 3.728, 6.869], [6.471, 5.354, 5.748], [12.151, 2.989, 7.119], [5.491, 9.643, 10.652], [9.93, 0.359, 0.652], [7.476, 12.049, 6.769], [0.835, 12.342, 7.634], [7.162, 6.128, 8.996], [1.782, 9.828, 10.672], [3.57, 6.82, 9.485], [3.868, 11.77, 4.892], [2.576, 4.406, 0.27], [0.83, 0.238, 2.77], [3.489, 12.674, 9.536], [8.22, 8.309, 6.166], [5.823, 8.99, 2.98], [0.515, 3.668, 3.519], [9.431, 1.886, 4.517], [0.092, 6.609, 1.768], [2.7, 0.393, 7.718], [7.316, 2.318, 12.709], [6.756, 0.11, 2.942], [0.869, 2.565, 10.409], [11.636, 10.062, 1.982], [9.405, 2.247, 0.088], [11.551, 8.008, 4.583], [9.237, 7.108, 2.551], [9.446, 5.446, 12.09], [3.795, 2.022, 2.639], [6.725, 2.06, 10.784], [12.068, 12.28, 10.831], [9.418, 10.835, 3.831], [4.494, 8.33, 6.236], [3.31, 7.905, 0.571], [7.747, 10.284, 0.525], [10.844, 10.746, 7.208], [3.891, 11.332, 0.986], [0.274, 10.266, 0.436], [3.648, 5.777, 3.35], [0.375, 6.529, 11.066], [6.612, 0.016, 10.535], [2.003, 8.995, 3.594], [9.547, 1.613, 9.366], [5.505, 2.13, 5.683], [2.38, 3.415, 9.359], [8.857, 8.902, 10.159], [7.324, 4.32, 2.514], [0.558, 1.278, 1.039]], "Sb": [[9.639, 4.341, 3.144], [0.045, 9.969, 5.263], [1.875, 1.867, 4.328], [1.614, 5.672, 8.527], [10.912, 7.945, 0.886], [11.843, 9.03, 8.83], [3.584, 10.166, 9.128], [5.552, 9.221, 0.408], [12.13, 1.263, 8.857], [0.17, 4.798, 0.096], [2.842, 1.967, 0.304], [8.522, 11.986, 9.162], [7.055, 8.464, 8.473], [1.481, 5.794, 4.417]]}}, "run_times": ["a learned potential's quench at 0.5 K/ps in LAMMPS, 4 melts to a run, 4 runs (400 atoms): 7,440 to 7,480 s each on 4 vCPUs (AMD EPYC).", "a learned potential's quench of 6 small cells in LAMMPS (81 atoms): 302 s on 4 vCPUs (AMD EPYC).", "r²SCAN-D3 relaxation, 6 runs (81 atoms): 121 to 287 s each on 16 vCPUs (AMD EPYC, Intel Xeon).", "r²SCAN-D3 single point, 6 runs (81 atoms): 6 to 24 s each on 16 vCPUs (AMD EPYC, Intel Xeon).", "HSE06 single point, 6 runs (81 atoms): 19 to 46 s each on 16 vCPUs (AMD EPYC, Intel Xeon)."]}